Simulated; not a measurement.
{"formula": "C2H6BaN8O4", "space_group": "C2/c", "property": "dielectric response", "method": {"name": "r²SCAN perturbation theory for the field, and r²SCAN+rVV10 finite displacements for the vibrations, at 0 K", "program": "dft"}, "notes": ["Harmonic stretches of bonds to H lie several per cent above the real ones.", "Any group that turns in the real crystal, and would add to the static permittivity, is held here in one orientation.", "The indices and the reflectance, at normal incidence, hold well below the gap and above the vibrations, and the polarisability is by Clausius and Mossotti's relation. A single permittivity is a mean over directions, and the single index and the reflectance follow from the mean electronic permittivity. The principal indices are listed lowest first, and the birefringence is their spread.", "Tensors have x along a and y in the plane of a and b, and a Born tensor is that of the atom at its site's listed position, with a row for each direction of the field. An element's sites are numbered in the structure's order.", "The listed frequencies are harmonic, at Γ and transverse, with each degenerate set given once. Stability away from Γ wasn't calculated.", "The remaining notes are on the crystal's structure and ground state.", "The gap in r²SCAN+rVV10 is typically 20 to 30% too narrow, by our tests."], "values": {"static_permittivity": 5.8, "electronic_permittivity": 2.75, "ionic_permittivity": 3.05, "refractive_index": 1.66, "principal_refractive_indices": [1.519, 1.709, 1.737], "birefringence": 0.217, "reflectance_below_the_gap": 0.061, "electronic_polarisability_Å3_per_formula_unit": 18.3, "static_permittivity_tensor": [[5.68, 0, -0.34], [0, 4.7, 0], [-0.34, 0, 7.02]], "electronic_permittivity_tensor": [[2.98, 0, 0.05], [0, 2.31, 0], [0.05, 0, 2.96]], "born_charges_e": [{"site": "Ba", "mean": 2.8, "tensor": [[3.06, 0, 0.06], [0, 2.56, 0], [0.09, 0, 2.77]]}, {"site": "C", "mean": 1.36, "tensor": [[2.78, -0.33, 0.61], [-0.19, 0.43, -0.04], [0.75, -0.04, 0.88]]}, {"site": "O1", "mean": -1.18, "tensor": [[-1.29, -0.07, -0.11], [-0.08, -1.01, -0.04], [-0.13, -0.07, -1.23]]}, {"site": "O2", "mean": -1.56, "tensor": [[-2.62, 0.13, -0.57], [0.15, -1.02, 0.04], [-0.57, 0.05, -1.05]]}, {"site": "N1", "mean": -0.29, "tensor": [[0.1, -0.23, -0.43], [-0.19, -0.2, -0.05], [-0.63, -0.14, -0.77]]}, {"site": "N2", "mean": -0.13, "tensor": [[-0.4, 0.09, 0.45], [0.13, -0.27, 0.1], [0.67, 0.12, 0.26]]}, {"site": "N3", "mean": -0.9, "tensor": [[-1.05, 0.23, 0.51], [-0.08, -0.41, -0.03], [-0.43, 0.16, -1.25]]}, {"site": "N4", "mean": -0.8, "tensor": [[-0.78, -0.09, -0.15], [-0.22, -0.28, 0.12], [0.75, 0.46, -1.35]]}, {"site": "H1", "mean": 0.57, "tensor": [[0.86, 0.19, -0.12], [0.16, 0.47, -0.09], [-0.04, -0.08, 0.38]]}, {"site": "H2", "mean": 0.61, "tensor": [[0.54, 0.23, 0.36], [0.17, 0.51, 0.27], [0.27, 0.28, 0.79]]}, {"site": "H3", "mean": 0.92, "tensor": [[0.32, 0.14, -0.58], [0.07, 0.49, -0.2], [-0.67, -0.47, 1.96]]}], "infrared_active_frequencies_cm-1": [86, 88, 97, 108, 118, 135, 135, 147, 147, 155, 158, 177, 205, 214, 227, 235, 248, 265, 374, 376, 476, 510, 530, 557, 684, 688, 717, 718, 762, 772, 772, 795, 796, 813, 989, 992, 1022, 1037, 1067, 1090, 1137, 1150, 1201, 1212, 1279, 1288, 1351, 1366, 1507, 1534, 1606, 1660, 1675, 1707, 2556, 2686, 3420, 3422, 3546, 3553], "permittivity_that_each_adds": [0.49, 0.38, 0.28, 0.1, 0.63, 0.0, 0.14, 0.02, 0.04, 0.01, 0.15, 0.02, 0.11, 0.01, 0.03, 0.02, 0.02, 0.0, 0.01, 0.02, 0.01, 0.04, 0.02, 0.0, 0.0, 0.05, 0.0, 0.0, 0.01, 0.01, 0.02, 0.01, 0.0, 0.02, 0.05, 0.02, 0.0, 0.0, 0.0, 0.05, 0.0, 0.0, 0.0, 0.0, 0.0, 0.0, 0.0, 0.0, 0.03, 0.0, 0.0, 0.02, 0.05, 0.01, 0.11, 0.0, 0.0, 0.01, 0.0, 0.01], "other_optical_frequencies_cm-1": [73, 78, 82, 90, 112, 114, 121, 121, 125, 143, 155, 156, 161, 162, 190, 198, 211, 224, 235, 276, 285, 379, 404, 474, 505, 529, 537, 640, 689, 720, 723, 770, 775, 797, 798, 828, 882, 1001, 1022, 1027, 1038, 1065, 1093, 1131, 1155, 1206, 1215, 1280, 1285, 1357, 1373, 1512, 1541, 1607, 1652, 1662, 1727, 2558, 2676, 3422, 3435, 3549, 3554], "highest_polar_longitudinal_frequency_cm-1": 3576}, "structure": {"cell": {"a": 15.451, "b": 6.156, "c": 9.143, "beta": 107.06}, "sites": [["Ba", "4e", 0, 0.1416, 0.25], ["C", "8f", 0.1931, 0.4619, 0.8533], ["O", "8f", 0.0101, 0.2451, 0.5673], ["O", "8f", 0.1077, 0.4836, 0.8116], ["N", "8f", 0.1644, 0.0228, 0.0072], ["N", "8f", 0.1678, 0.0971, 0.1413], ["N", "8f", 0.2461, 0.387, 0.7707], ["N", "8f", 0.25, 0.4878, 0.4921], ["H", "8f", 0.044, 0.3188, 0.9234], ["H", "8f", 0.0578, 0.3279, 0.6411], ["H", "8f", 0.2377, 0.4333, 0.5944]], "relaxed_in": "r²SCAN+rVV10", "starting_structure": "a measured one from the Crystallography Open Database"}, "ground_state": {"method": "r²SCAN+rVV10", "program": "dft", "energy_above_hull_meV_per_atom": 204, "magnetic_order": "none"}, "notes_on_the_results": {"notes": ["Of the 3.05 that the ions add to the mean permittivity, 0.63 comes from the vibration at 118 cm⁻¹ (kinetic energy 54% Ba, 25% N and 15% O), 0.49 from that at 86 cm⁻¹ (42% N and 41% Ba) and 0.38 from that at 88 cm⁻¹ (51% N and 35% Ba). The polar vibrations' mean frequency, weighted by what each adds and taken over inverse squares, is 117 cm⁻¹.", "The lowest optical vibration's kinetic energy is 86% Ba, and the highest one's 94% H.", "The structure's symmetry forbids piezoelectricity."], "on_the_method": {"known_error": "In our tests against measurements, in r²SCAN, electronic permittivities of main-group and closed-shell compounds were typically 4% too high (65 crystals), and static ones under 20 were 4% off (85, mostly measured at room temperature), but no tested crystal was molecular or hydrogen-bonded."}}, "run_times": {"this_property": ["r²SCAN+rVV10 finite-difference Γ-point phonons with their ground state (42 atoms, 30 k-points): 8.8 min on 16 vCPUs (Intel Xeon).", "r²SCAN DFPT permittivity and Born charges with their ground state (42 atoms, 30 k-points, further k-points of its own for the field's response): 43 s on 16 vCPUs (Intel Xeon).", "Together these used 2.5 vCPU-hours."]}}